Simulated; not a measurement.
{"formula": "LiCuF4", "space_group": "C2/m", "property": "spin–orbit splittings at the band edges", "method": {"name": "r²SCAN with spin–orbit coupling", "program": "dft", "known_error": "In our tests on 11 semiconductors with no atom heavier than tellurium, r²SCAN's split-off energies were typically 5% under the measured ones (in Carrier and Wei, arXiv:cond-mat/0403409), while its gaps are usually too narrow, and its spin splittings have had only one test against measurement (Sakano et al., arXiv:1205.3005)."}, "notes": ["The bands, and so the gap, were made self-consistent with spin–orbit coupling, with no atom moved.", "The crystal has an inversion, which with time reversal keeps every level twofold, so no band's spins are split.", "Coordinates of k are in the reciprocal axes of the conventional cell.", "The remaining notes are on the crystal's structure and ground state.", "In our tests on oxides and fluorides of Cu or Ag that is beyond divalent, the gap in r²SCAN was typically 45 to 65% narrower than HSE06's, which may itself be too wide."], "caution": "The crystal's structure or ground state is in some doubt; see the notes after the results.", "structure": {"cell": {"a": 6.611, "b": 6.051, "c": 3.239, "beta": 98.61}, "sites": [["Li", "2a", 0, 0, 0], ["Cu", "2d", 0, 0.5, 0.5], ["F", "4h", 0, 0.2086, 0.5], ["F", "4i", 0.3038, 0, 0.0669]], "relaxed_in": "r²SCAN", "starting_structure": "a calculated one from the Alexandria database"}, "values": {"r²SCAN_gap_without_the_coupling_eV": 0.99, "r²SCAN_gap_with_the_coupling_eV": 0.99, "valence_top_at": "zone-boundary point k = (0.5, 0.5, 0)", "conduction_bottom_at": "zone-boundary point k = (0, 0, 0.5)", "valence_spin_splitting_meV": 0, "valence_spin_splitting_coefficient_α_eV_Å": 0, "conduction_spin_splitting_meV": 0, "conduction_spin_splitting_coefficient_α_eV_Å": 0}, "ground_state": {"method": "r²SCAN", "program": "dft", "energy_above_hull_meV_per_atom": 57, "magnetic_order": "none"}, "notes_on_the_results": {"notes": ["Without the coupling, neither edge is a threefold level that lies clear of the other bands, so no split-off energy is given.", "The remaining notes are on the crystal's structure and ground state.", "The crystal lies 57 meV per atom above another structure of this formula, one from the Materials Project in space group P2_1/c."]}, "run_times": {"this_property": ["r²SCAN+SOC single point with band energies (6 atoms, 252 k-points, with a search for the band edges over many further k-points): 8 s on 16 vCPUs (Intel Xeon)."]}}